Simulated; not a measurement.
{"formula": "LiMnOTe", "space_group": "Pmma", "property": "band gap", "method": {"name": "HSE06, without phonons or spin–orbit coupling", "program": "dft", "known_error": "In our tests HSE06 left no gap in two magnets that are measured to have one of about 1 eV or more."}, "notes": ["The calculation keeps the crystal's symmetry, so it could miss a gap that needs orbitals or charges to order, or atoms to pair.", "The remaining notes are on the crystal's structure and ground state.", "r²SCAN can give a metal moments that are too large, or that the real one lacks, and can choose the wrong order."], "values": {"band_gap_eV": 0.0}, "structure": {"cell": {"a": 5.92, "b": 3.657, "c": 6.53}, "sites": [["Li", "2e", 0.25, 0, 0.2988], ["Mn", "2b", 0, 0.5, 0], ["O", "2f", 0.25, 0.5, 0.1795], ["Te", "2e", 0.25, 0, 0.7497]], "relaxed_in": "r²SCAN", "starting_structure": "a calculated one from the Open Quantum Materials Database"}, "ground_state": {"method": "r²SCAN", "program": "dft", "energy_above_hull_meV_per_atom": 79, "band_gap_eV": 0.0, "band_gap_with_spin_orbit_eV": 0.0, "magnetic_order": "antiferromagnetic"}, "run_times": {"this_property": ["HSE06 single point with band energies, 2 runs (8 atoms, 108 k-points, spin-polarised): 83 s (bands at 10 k-points) and 1.9 min (bands at 9 k-points) on 16 vCPUs (Intel Xeon).", "PBEsol+U single point, 2 runs (8 atoms, 24 k-points, spin-polarised): 7 to 12 s each on 4 vCPUs (Intel Xeon).", "PBEsol+U search for the lowest filling of the orbitals (8 atoms, 24 k-points, spin-polarised, light settings): 12 s on 4 vCPUs (Intel Xeon).", "Together these used 55 vCPU-minutes."]}}